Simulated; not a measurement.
{"formula": "Mn2FeGeN", "space_group": "P4/mmm", "property": "Bader charges", "method": {"name": "r²SCAN, with Bader's analysis of the density", "program": "our DFT code", "known_error": "In our tests on over 100 crystals, our DFT code's and VASP's mean charges of an element differed by 0.01 e in the median, and by about 0.3 e at most, in perchlorates, where our DFT code's match a calculation with all the electrons."}, "notes": ["A Bader charge is not an oxidation state: in a salt it's usually smaller, and in an alloy it also counts how the atoms share the space.", "Our own script averages the atoms' charges, and gives any maximum of the density on a bond between two like atoms of a non-metal or metalloid to those atoms.", "Electrons between the atoms, as in an electride, count as an atom's unless the density has a maximum there.", "The remaining notes are on the crystal's structure and ground state.", "r²SCAN can give a metal moments that are too large, or that the real one lacks, and can choose the wrong order.", "r²SCAN's large moments on Mn made several metals' volumes over 5% too large in our tests."], "caution": "The crystal's structure or ground state is in some doubt; see the notes after the results.", "values": {"mean_charges_e": {"Mn": 0.88, "Fe": 0.64, "Ge": -0.78, "N": -1.62}, "mean_basin_volumes_Å3": {"Mn": 10.6, "Fe": 11.0, "Ge": 19.4, "N": 9.3}}, "structure": {"cell": {"a": 4.014, "c": 3.787}, "sites": [["Mn", "2e", 0, 0.5, 0.5], ["Fe", "1a", 0, 0, 0], ["Ge", "1c", 0.5, 0.5, 0], ["N", "1b", 0, 0, 0.5]], "relaxed_in": "r²SCAN", "starting_structure": "a calculated one from the Alexandria database"}, "ground_state": {"method": "r²SCAN", "program": "our DFT code", "energy_above_hull_meV_per_atom": 90, "magnetic_order": "ferrimagnetic", "kind_of_order_is_decided_in_this_method": false}, "notes_on_the_results": {"notes": ["The remaining notes are on the crystal's structure and ground state.", "The magnetic order is undecided, since most of the net moment is that of Fe spins, alone or in chains or layers, on which the other spins' couplings largely cancel, and no order was obtained that differs only in that these alternate.", "In its magnetic order, a distortion strains the crystal by up to 0.5%, which is averaged out in the structure that is given."]}, "run_times": {"this_property": ["Our DFT code, r²SCAN single point with Bader charges (5 atoms, 1,440 k-points, spin-polarised): 98 s on 4 vCPUs (Intel Xeon)."]}}